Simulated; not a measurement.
{"series": "Binding of C₃H₆NO₂⁻, to give M(III) with 1 × L-alaninate, at a net charge of +2", "what_changes": "the element M", "about": "These values are gathered from the members' own records, and the series may have further members that aren't given here. A pair of members is compared in the methods that have both. The methods disagree on it if two put it in opposite orders, each by more than any stated margin, and it's otherwise too close to tell if one is within that margin. Signs are counted likewise. A percentage is null where the mean size is within the margin. Agreement between methods doesn't show that they're right.", "quantities": [{"quantity": "log₁₀ K of binding, with 12 outer waters", "methods_and_checks": ["Single points in def2-TZVPD and SMD water, with any CCSD(T) in a local approximation (DLPNO) and near its basis limit, on B3LYP-D4's structures and vibrations of the lowest forms that a learned potential proposed, at 25 °C. Any CCSD(T) has ωB97M-V's outer waters. All methods share their arrangements, which scatter by about 6 kJ/mol a solute, so small differences between members may be chance. Against 553 binding constants that were measured, or follow from measured constants, ωB97M-V's values with 12 outer waters were 2.5 powers of ten off on average (50% of their mean size), with a mean error of +1.8. The other methods' average misses were: PBE0-D3(BJ) 3.3, r²SCAN-D4 2.9, CCSD(T) 2.5 (on 131). Between like-charged cases that differ only in the ion or the ligand, the 2741 changes were off by 67% of their measured mean size, and 92% of the 1754 of a power of ten or more had the right sign. Within one oxidation state, the 2708 changes were off by 67% of their measured mean size, and 92% of the 1736 of a power of ten or more had the right sign. The check of ωB97M-V, whose marks were 2 powers of ten, 50% and 85%, was missed."], "members": [{"member": "Al", "note": "[Al(H₂O)₆]³⁺ + C₃H₆NO₂⁻ ⇌ [Al(C₃H₇NO₂)(OH)(H₂O)₄]²⁺ + H₂O.", "ωB97M-V": 6.3, "PBE0-D3(BJ)": 7.5, "r²SCAN-D4": 6.8, "CCSD(T)": 6.5}, {"member": "Fe", "note": "[Fe(H₂O)₆]³⁺ + C₃H₆NO₂⁻ ⇌ [Fe(C₃H₇NO₂)(OH)(H₂O)₄]²⁺ + H₂O.", "ωB97M-V": 8.8, "PBE0-D3(BJ)": 9.6, "r²SCAN-D4": 10.0}, {"member": "Ga", "note": "[Ga(H₂O)₆]³⁺ + C₃H₆NO₂⁻ ⇌ [Ga(C₃H₆NO₂)(H₂O)₄]²⁺ + 2 H₂O.", "ωB97M-V": 10.9, "PBE0-D3(BJ)": 12.6, "r²SCAN-D4": 10.1, "CCSD(T)": 13.3}, {"member": "Ru", "note": "[Ru(H₂O)₆]³⁺ + C₃H₆NO₂⁻ ⇌ [Ru(C₃H₆NO₂)(H₂O)₄]²⁺ + 2 H₂O.", "ωB97M-V": 15.9, "PBE0-D3(BJ)": 17.1, "r²SCAN-D4": 16.2}, {"member": "In", "note": "[In(H₂O)₆]³⁺ + C₃H₆NO₂⁻ ⇌ [In(C₃H₇NO₂)(OH)(H₂O)₄]²⁺ + H₂O. Its record lists a doubt.", "ωB97M-V": 9.3, "PBE0-D3(BJ)": 9.3, "r²SCAN-D4": 9.4, "CCSD(T)": 10.8}, {"member": "Ce", "note": "[Ce(H₂O)₈]³⁺ + C₃H₆NO₂⁻ ⇌ [Ce(C₃H₆NO₂)(H₂O)₇]²⁺ + H₂O.", "ωB97M-V": 2.5, "PBE0-D3(BJ)": 1.8, "r²SCAN-D4": 1.9}], "agreement": {"margin": 0.5, "all methods": {"on_each_member's_sign": {"agree": 6, "disagree": 0}, "on_each_pair's_order": {"agree": 13, "disagree": 0, "too_close_to_tell": 2}}, "PBE0-D3(BJ) against ωB97M-V": {"on_each_member's_sign": {"agree": 6, "disagree": 0}, "on_each_pair's_order": {"agree": 14, "disagree": 0, "too_close_to_tell": 1}, "mean_difference": 0.7, "mean_absolute_difference_as_percent_of_the_mean_size": 10.4, "mean_absolute_difference_in_changes_between_members_as_percent_of_their_mean_size": 19.7}, "r²SCAN-D4 against ωB97M-V": {"on_each_member's_sign": {"agree": 6, "disagree": 0}, "on_each_pair's_order": {"agree": 13, "disagree": 0, "too_close_to_tell": 2}, "mean_difference": 0.117, "mean_absolute_difference_as_percent_of_the_mean_size": 6.5, "mean_absolute_difference_in_changes_between_members_as_percent_of_their_mean_size": 16.6}, "CCSD(T) against ωB97M-V": {"on_each_member's_sign": {"agree": 3, "disagree": 0}, "on_each_pair's_order": {"agree": 3, "disagree": 0}, "mean_difference": 1.37, "mean_absolute_difference_as_percent_of_the_mean_size": 15.5, "mean_absolute_difference_in_changes_between_members_as_percent_of_their_mean_size": 47.8}}}, {"quantity": "log₁₀ K of binding, with no outer waters", "methods_and_checks": ["Single points in def2-TZVPD and SMD water, with any CCSD(T) in a local approximation (DLPNO) and near its basis limit, on B3LYP-D4's structures and vibrations of the lowest forms that a learned potential proposed, at 25 °C. Each species' form was chosen by ωB97M-V, allowing for outer waters, and so needn't be its lowest without them, or in another method. Against 553 binding constants that were measured, or follow from measured constants, ωB97M-V's values with no outer waters were 9.3 powers of ten off on average (185% of their mean size), with a mean error of +9.3. The other methods' average misses were: PBE0-D3(BJ) 10.0, r²SCAN-D4 10.1, LC-ωPBE-D3(BJ) 10.4, CCSD(T) 9.1 (on 188). Between like-charged cases that differ only in the ion or the ligand, the 2741 changes were off by 121% of their measured mean size, and 93% of the 1754 of a power of ten or more had the right sign. Within one oxidation state, the 2708 changes were off by 120% of their measured mean size, and 93% of the 1736 of a power of ten or more had the right sign. The check of ωB97M-V, whose marks were 2 powers of ten, 50% and 85%, was missed."], "members": [{"member": "Al", "note": "[Al(H₂O)₆]³⁺ + C₃H₆NO₂⁻ ⇌ [Al(C₃H₇NO₂)(OH)(H₂O)₄]²⁺ + H₂O.", "ωB97M-V": 19.3, "PBE0-D3(BJ)": 20.3, "r²SCAN-D4": 20.3, "LC-ωPBE-D3(BJ)": 20.1, "CCSD(T)": 19.5}, {"member": "Fe", "note": "[Fe(H₂O)₆]³⁺ + C₃H₆NO₂⁻ ⇌ [Fe(C₃H₇NO₂)(OH)(H₂O)₄]²⁺ + H₂O.", "ωB97M-V": 23.6, "PBE0-D3(BJ)": 25.2, "r²SCAN-D4": 26.6, "LC-ωPBE-D3(BJ)": 25.1}, {"member": "Ga", "note": "[Ga(H₂O)₆]³⁺ + C₃H₆NO₂⁻ ⇌ [Ga(C₃H₆NO₂)(H₂O)₄]²⁺ + 2 H₂O.", "ωB97M-V": 22.1, "PBE0-D3(BJ)": 23.1, "r²SCAN-D4": 22.1, "LC-ωPBE-D3(BJ)": 23.8, "CCSD(T)": 24.5}, {"member": "Ru", "note": "[Ru(H₂O)₆]³⁺ + C₃H₆NO₂⁻ ⇌ [Ru(C₃H₆NO₂)(H₂O)₄]²⁺ + 2 H₂O.", "ωB97M-V": 29.0, "PBE0-D3(BJ)": 31.1, "r²SCAN-D4": 31.0, "LC-ωPBE-D3(BJ)": 30.7}, {"member": "In", "note": "[In(H₂O)₆]³⁺ + C₃H₆NO₂⁻ ⇌ [In(C₃H₇NO₂)(OH)(H₂O)₄]²⁺ + H₂O. Its record lists a doubt.", "ωB97M-V": 18.1, "PBE0-D3(BJ)": 19.3, "r²SCAN-D4": 19.9, "LC-ωPBE-D3(BJ)": 18.7, "CCSD(T)": 19.7}, {"member": "Ce", "note": "[Ce(H₂O)₈]³⁺ + C₃H₆NO₂⁻ ⇌ [Ce(C₃H₆NO₂)(H₂O)₇]²⁺ + H₂O.", "ωB97M-V": 9.8, "PBE0-D3(BJ)": 10.0, "r²SCAN-D4": 10.1, "LC-ωPBE-D3(BJ)": 10.2}], "agreement": {"margin": 0.5, "all methods": {"on_each_member's_sign": {"agree": 6, "disagree": 0}, "on_each_pair's_order": {"agree": 14, "disagree": 0, "too_close_to_tell": 1}}, "PBE0-D3(BJ) against ωB97M-V": {"on_each_member's_sign": {"agree": 6, "disagree": 0}, "on_each_pair's_order": {"agree": 15, "disagree": 0}, "mean_difference": 1.18, "mean_absolute_difference_as_percent_of_the_mean_size": 5.8, "mean_absolute_difference_in_changes_between_members_as_percent_of_their_mean_size": 10.0}, "r²SCAN-D4 against ωB97M-V": {"on_each_member's_sign": {"agree": 6, "disagree": 0}, "on_each_pair's_order": {"agree": 14, "disagree": 0, "too_close_to_tell": 1}, "mean_difference": 1.35, "mean_absolute_difference_as_percent_of_the_mean_size": 6.6, "mean_absolute_difference_in_changes_between_members_as_percent_of_their_mean_size": 18.1}, "LC-ωPBE-D3(BJ) against ωB97M-V": {"on_each_member's_sign": {"agree": 6, "disagree": 0}, "on_each_pair's_order": {"agree": 15, "disagree": 0}, "mean_difference": 1.12, "mean_absolute_difference_as_percent_of_the_mean_size": 5.5, "mean_absolute_difference_in_changes_between_members_as_percent_of_their_mean_size": 9.1}, "CCSD(T) against ωB97M-V": {"on_each_member's_sign": {"agree": 3, "disagree": 0}, "on_each_pair's_order": {"agree": 2, "disagree": 0, "too_close_to_tell": 1}, "mean_difference": 1.4, "mean_absolute_difference_as_percent_of_the_mean_size": 7.1, "mean_absolute_difference_in_changes_between_members_as_percent_of_their_mean_size": 55.0}}}, {"quantity": "the product's shortest bond from the centre to that ligand, in Å", "methods_and_checks": ["B3LYP-D4 in C-PCM water, with no outer waters. Each species' form was chosen by ωB97M-V, allowing for outer waters, and so needn't be its lowest without them, or in another method."], "members": [{"member": "Al", "note": "In [Al(C₃H₇NO₂)(OH)(H₂O)₄]²⁺.", "B3LYP-D4": 1.893}, {"member": "Fe", "note": "In [Fe(C₃H₇NO₂)(OH)(H₂O)₄]²⁺.", "B3LYP-D4": 2.053}, {"member": "Ga", "note": "In [Ga(C₃H₆NO₂)(H₂O)₄]²⁺.", "B3LYP-D4": 1.932}, {"member": "Ru", "note": "In [Ru(C₃H₆NO₂)(H₂O)₄]²⁺.", "B3LYP-D4": 1.965}, {"member": "In", "note": "In [In(C₃H₇NO₂)(OH)(H₂O)₄]²⁺.", "B3LYP-D4": 2.161}, {"member": "Ce", "note": "In [Ce(C₃H₆NO₂)(H₂O)₇]²⁺.", "B3LYP-D4": 2.436}]}]}